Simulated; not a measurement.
{"formula": "Lu3PO3", "space_group": "C2/m", "property": "spin–orbit splittings at the band edges", "method": {"name": "r²SCAN with spin–orbit coupling", "program": "dft", "known_error": "In our tests on 11 semiconductors with no atom heavier than tellurium, r²SCAN's split-off energies were typically 5% under the measured ones (in Carrier and Wei, arXiv:cond-mat/0403409), while its gaps are usually too narrow, and its spin splittings have had only one test against measurement (Sakano et al., arXiv:1205.3005)."}, "notes": ["The bands, and so the gap, were made self-consistent with spin–orbit coupling, with no atom moved.", "The crystal has an inversion, which with time reversal keeps every level twofold, so no band's spins are split.", "r²SCAN puts lutetium's filled 4f level too high, so it may form the valence top here or mix into it, where a real crystal's doesn't.", "Coordinates of k are in the reciprocal axes of the conventional cell.", "The remaining notes are on the crystal's structure and ground state.", "The gap in r²SCAN is typically 20 to 30% too narrow, by our tests."], "values": {"r²SCAN_gap_without_the_coupling_eV": 1.57, "r²SCAN_gap_with_the_coupling_eV": 1.53, "valence_top_at": "zone-boundary point k = (0, 0, 0.5)", "conduction_bottom_at": "near k = (0.52, 0.46, −0.33)", "valence_spin_splitting_meV": 0, "valence_spin_splitting_coefficient_α_eV_Å": 0, "conduction_spin_splitting_meV": 0, "conduction_spin_splitting_coefficient_α_eV_Å": 0}, "structure": {"cell": {"a": 12.49, "b": 3.599, "c": 11.309, "beta": 118.66}, "sites": [["Lu", "4i", 0.112, 0, 0.4418], ["Lu", "4i", 0.1253, 0, 0.8895], ["Lu", "4i", 0.3278, 0, 0.7849], ["P", "4i", 0.3828, 0, 0.3162], ["O", "4i", 0.0676, 0, 0.1981], ["O", "4i", 0.3102, 0, 0.589], ["O", "4i", 0.3361, 0, 0.9853]], "relaxed_in": "r²SCAN", "starting_structure": "a guess, made by putting other elements into a known structure and scaling its cell"}, "ground_state": {"method": "r²SCAN", "program": "dft", "energy_above_hull_meV_per_atom": 110, "magnetic_order": "none"}, "notes_on_the_results": {"notes": ["Without the coupling, neither edge is a threefold level that lies clear of the other bands, so no split-off energy is given."]}, "run_times": {"this_property": ["r²SCAN+SOC single point with band energies (14 atoms, 54 k-points, with a search for the band edges over many further k-points): 36 s on 16 vCPUs (Intel Xeon)."]}}